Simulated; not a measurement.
{"formula": "La4YSb5", "space_group": "I4/m", "property": "Bader charges", "method": {"name": "r²SCAN+rVV10, with Bader's analysis of the density", "program": "our DFT code", "known_error": "In our tests on over 100 crystals, our DFT code's and VASP's mean charges of an element differed by 0.01 e in the median, and by about 0.3 e at most, in perchlorates, where our DFT code's match a calculation with all the electrons."}, "notes": ["A Bader charge is not an oxidation state: in a salt it's usually smaller, and in an alloy it also counts how the atoms share the space.", "Our own script averages the atoms' charges, and gives any maximum of the density on a bond between two like atoms of a non-metal or metalloid to those atoms.", "Electrons between the atoms, as in an electride, count as an atom's unless the density has a maximum there.", "The values leave out spin–orbit coupling."], "structure": {"cell": {"a": 10.216, "c": 6.473}, "sites": [["La", "8h", 0.2001, 0.4025, 0], ["Y", "2a", 0, 0, 0], ["Sb", "2b", 0, 0, 0.5], ["Sb", "8h", 0.0981, 0.707, 0]], "relaxed_in": "r²SCAN+rVV10", "starting_structure": "a calculated one from the Alexandria database"}, "values": {"mean_charges_e": {"La": 1.59, "Y": 1.76, "Sb": -1.63}, "mean_basin_volumes_Å3": {"La": 24.2, "Y": 17.9, "Sb": 44.6}}, "ground_state": {"method": "r²SCAN+rVV10", "program": "our DFT code", "energy_above_hull_meV_per_atom": 13, "magnetic_order": "none"}, "notes_on_the_results": {"notes": ["The remaining notes are on the crystal's structure and ground state.", "Spin–orbit coupling takes the ground state's density of states at the Fermi level from 0.09 to 0.11 per eV per atom."]}, "run_times": {"this_property": ["Our DFT code, r²SCAN+rVV10 single point with Bader charges (10 atoms, 256 k-points): 18 s on 16 vCPUs (AMD EPYC)."]}}